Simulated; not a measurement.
{"formula": "AcFePtO6", "space_group": "P312", "property": "band gap", "method": {"name": "HSE06, without phonons or spin–orbit coupling, but for the values that name the coupling", "program": "dft", "known_error": "In our tests on 44 magnetic insulators of 3d metals, HSE06 missed the measured gap, mostly an edge of absorption, by 0.7 eV on average, and was usually too wide."}, "notes": ["Whether the gap is direct is judged in the zone of the magnetic cell, which is twice as large as the crystal's primitive cell and folds its bands.", "That is with the moments along c, and is only an estimate, since a magnet's band edges may be other states in the two methods.", "The remaining notes are on the crystal's structure and ground state.", "r²SCAN+U can choose the wrong magnetic order, or give one to a crystal that really has none."], "values": {"band_gap_eV": 1.68, "gap_type": "direct", "least_direct_gap_eV": 1.68, "band_gap_with_spin_orbit_eV": 1.5, "sizes_of_the_largest_moments_within_atomic_spheres_μB": {"Fe": 2.73}}, "structure": {"cell": {"a": 5.136, "c": 5.34}, "sites": [["Fe", "1a", 0, 0, 0], ["Pt", "1c", "1/3", "2/3", 0], ["Ac", "1f", "2/3", "1/3", 0.5], ["O", "6l", 0.0301, 0.3163, 0.1981]], "relaxed_in": "r²SCAN+U (U = 2.5 eV on Fe)", "starting_structure": "a calculated one from the Alexandria database"}, "ground_state": {"method": "r²SCAN+U", "program": "dft", "energy_above_hull_meV_per_atom": 108, "band_gap_eV": 0.63, "band_gap_with_spin_orbit_eV": 0.45, "magnetic_order": "antiferromagnetic"}, "notes_on_the_results": {"notes": ["The gap with spin–orbit coupling is HSE06's, less the 0.18 eV that the coupling takes from the gap in r²SCAN+U on this structure."]}, "run_times": {"this_property": ["HSE06 single point with band energies (18 atoms, 32 k-points, bands at 1 k-point, spin-polarised): 59 s on 32 vCPUs (Intel Xeon)."]}}